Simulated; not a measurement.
{"formula": "CuAu3ZnGa", "space_group": "P2_1/m", "property": "Mössbauer parameters", "of": {"nucleus": "197Au"}, "method": {"name": "r²SCAN", "program": "dft", "known_error": "Those of linear gold(I) were 11 to 38% too small, and those of square-planar gold(III) up to 1.9 mm/s off, most of all where the measured one is near zero."}, "notes": ["Spin–orbit coupling is left out, which can move the gradients at and beside Au. In our tests it moved some heavy elements' by next to nothing, and Bi's in Bi₂Se₃ by over half."], "structure": {"cell": {"a": 6.523, "b": 3.715, "c": 8.463, "beta": 112.57}, "sites": [["Cu", "2e", -0.0049, 0.25, 0.3938], ["Au", "2e", 0.2863, 0.25, 0.18], ["Au", "2e", 0.674, 0.25, 0.0794], ["Au", "2e", 0.6805, 0.25, 0.5378], ["Zn", "2e", 0.3447, 0.25, 0.6918], ["Ga", "2e", 0.0179, 0.25, 0.8385]], "relaxed_in": "r²SCAN", "starting_structure": "a calculated one from the Alexandria database"}, "values": {"sites": {"Au1": {"isomer_shift_mm_per_s": null, "quadrupole_splitting_mm_per_s": -0.89, "Vzz_1e21_V_per_m2": -8.37, "asymmetry": 0.12, "Vzz_axis": "at 73° to its shortest bond (to Ga)"}, "Au2": {"isomer_shift_mm_per_s": null, "quadrupole_splitting_mm_per_s": -0.99, "Vzz_1e21_V_per_m2": -9.35, "asymmetry": 0.03, "Vzz_axis": "towards a neighbouring Cu"}, "Au3": {"isomer_shift_mm_per_s": null, "quadrupole_splitting_mm_per_s": -0.83, "Vzz_1e21_V_per_m2": -7.67, "asymmetry": 0.38, "Vzz_axis": "at 57° to its shortest bond (to Ga)"}}}, "ground_state": {"method": "r²SCAN", "program": "dft", "energy_above_hull_meV_per_atom": 49, "magnetic_order": "none"}, "notes_on_the_results": {"notes": ["The parameters are for atoms at rest. Velocities are for the γ ray of 77.3 keV. The splitting has the sign of eQVzz, for the ground level's tabulated quadrupole moment Q of +547 mb (Stone, IAEA, INDC(NDS)-0833, 2021). A site's number counts its element's sites in the structure's order.", "At Au1 the isomer shift comes out as +1.45 mm/s.", "At Au2 the isomer shift comes out as +2.01 mm/s.", "At Au3 the isomer shift comes out as +1.42 mm/s.", "By Löwdin's projections in the DFT code, Au1's d orbitals hold 9.71 electrons, and dxy + dx²−y² − (dxz + dyz)/2 − dz² is −0.01, with z along the axis of Vzz; Au2's d orbitals hold 9.70 electrons, and dxy + dx²−y² − (dxz + dyz)/2 − dz² is 0.00, with z along the axis of Vzz; Au3's d orbitals hold 9.74 electrons, and dxy + dx²−y² − (dxz + dyz)/2 − dz² is 0.00, with z along the axis of Vzz. These counts move charge from anions to cations, so they compare only between sites with like neighbours, and to about 0.03 electron. A positive imbalance makes Vzz more positive, but uneven p orbitals, which aren't counted, often outweigh it.", "The isomer shift is against a source in Pt, from the density at the nucleus by a straight line that is fitted to the measured shifts of 12 sites. It misses those by nearly a fifth of their range, so the shift isn't given as a value."]}, "run_times": {"this_property": ["r²SCAN single point with electric field gradients (12 atoms, 960 k-points): 45 s on 16 vCPUs (Intel Xeon).", "r²SCAN single point with electric field gradients on a coarser k-mesh as a check (12 atoms, 462 k-points): 49 s on 4 vCPUs (Intel Xeon).", "r²SCAN single point (12 atoms, 462 k-points): 30 s on 16 vCPUs (AMD EPYC).", "Together these used 23 vCPU-minutes."]}}